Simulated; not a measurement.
{"formula": "Ba2SnS3F2", "space_group": "Pnma", "property": "effective masses", "method": {"name": "r²SCAN without spin–orbit coupling or phonons, as the bare bands' conductivity masses, averaged over each edge's carriers at 300 K", "program": "The DFT code and BoltzTraP2 26.3.1", "known_error": "In our tests against HSE06 with spin–orbit coupling, r²SCAN's mean masses were 8% off for the electrons of 12 semiconductors and 13% off for the holes of nine, which were mostly too light."}, "notes": ["A carrier's mass is the harmonic mean over directions.", "The distance to the next band is the least at one k-point, among the states within 0.1 eV of the edge.", "Spin–orbit coupling on its heavy atoms can change the masses markedly.", "The remaining notes are on the crystal's structure and ground state.", "The gap in r²SCAN is typically 20 to 30% too narrow, by our tests."], "structure": {"cell": {"a": 6.255, "b": 19.333, "c": 6.361}, "sites": [["Ba", "8d", 0.247, 0.076, -0.0025], ["Sn", "4c", 0.3431, 0.25, 0.5838], ["S", "4c", 0.2368, 0.25, 0.9584], ["S", "8d", 0.2568, 0.6373, -0.0159], ["F", "8d", 0.0009, 0.4993, 0.2528]], "relaxed_in": "r²SCAN", "starting_structure": "a measured one from the Crystallography Open Database"}, "values": {"electron_mass_mₑ": 1.2, "electron_masses_by_direction_mₑ": {"along a": 0.79, "along c": 1.1, "along b": 5.4}, "electron_density_of_states_mass_mₑ": 1.2, "effective_density_of_conduction_states_at_300_K_per_cm3": 3.3e+19, "conduction_bottom_at": "Γ", "distance_to_the_next_conduction_band_eV": 0.0, "hole_mass_mₑ": 1.9, "hole_masses_by_direction_mₑ": {"along c": 1.2, "along a": 1.4, "along b": 16}, "hole_density_of_states_mass_mₑ": 3.6, "effective_density_of_valence_states_at_300_K_per_cm3": 1.7e+20, "valence_top_at": "Γ", "distance_to_the_next_valence_band_eV": 0.0}, "ground_state": {"method": "r²SCAN", "program": "dft", "energy_above_hull_meV_per_atom": 0, "magnetic_order": "none"}, "run_times": {"this_property": ["r²SCAN single point with band energies, 6 runs (32 atoms, 12 k-points): from 16 s (bands at 24 k-points) to 90 s (bands at 320 k-points) on 16 vCPUs (AMD EPYC), summing to 5.8 min.", "r²SCAN single point with band energies (32 atoms, 12 k-points, bands at 1 k-point): 17 s on 4 vCPUs (AMD EPYC).", "BoltzTraP2, band interpolation and Boltzmann transport (32 atoms, 16 bands, 278 irreducible k-points): 13 s on 4 vCPUs (AMD EPYC).", "Together these used 95 vCPU-minutes."]}}